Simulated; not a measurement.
{"subject": "Diffusion of one Os adatom on Si(100)-(2×1), with one OH and one H on each dimer, and every OH on the same side of the row", "series": ["Adatoms on Si(100)-(2×1), with one OH and one H on each dimer, and every OH on the same side of the row, in which the adatom changes"], "substrate": "The cell has H₂₄O₄Si₅₆ and one adatom, in 10.87 × 10.87 Å at 90°, and is 26.5 Å high. The slab was cut from the bulk crystal, with 7 atomic layers and an H-capped back. The lowest 2 layers and their H are held. The best arrangements from annealing with the learned potential PET-MAD-S were at most 0.01 eV lower in DFT. Its lattice constants are r²SCAN+rVV10's. The clean slab was relaxed in each semilocal method, also from one random shake, which found nothing lower by over 0.02 eV.", "method": {"r²SCAN+rVV10": "Plane-wave PAW in the DFT code, with a cutoff of 570 eV (the middle of a smooth one), 2 × 2 k-points shifted off Γ, Gaussian smearing of 0.01 eV extrapolated to zero, and a dipole correction. Spin is collinear, with a free moment. Each site and saddle is converged to 0.03 eV/Å on DFT's own forces, and each saddle's DFT curvature along its path is negative or nearly zero, unless a doubt says otherwise. Forces had an SCF tolerance of 1e-6 eV an atom, which is looser than the default. Each energy had the default, and the program's search for lower electronic states.", "rev-vdW-DF2": "Converged in the same way in the same cell, with a cutoff of 510 eV. Its points began at r²SCAN+rVV10's, and it had no search of its own for other sites or paths.", "PBEsol": "Converged in the same way in the same cell, with a cutoff of 510 eV. Its points began at r²SCAN+rVV10's, and it had no search of its own for other sites or paths.", "HSE06+D3(BJ)": "Single points on r²SCAN+rVV10's structures, at 510 eV, with the search for lower electronic states. D3 has its published weights, under which its coefficients can jump along a path, so the barriers are HSE06's without it. Only each route's highest saddle was repeated.", "search": "The learned potential PET-MAD-S v1.6.0, corrected to this case's 476 r²SCAN+rVV10 points, proposed the structures. From 25 unlike places it found 37 sites and traced 232 paths between sites. Exchange with the surface's atoms isn't covered. Every energy here is DFT's, but which sites a saddle joins, and the stability of each point in other directions, rest on that corrected potential. Two uncorrected potentials also relaxed starts on and between the surface's caps, and gave no new low site. Routes that stop at a minimum beneath the surface weren't sought.", "left_out": "The energies have no zero-point or thermal part, and no spin–orbit coupling. The cell is neutral, and the surface has no defects but those named."}, "known_errors": ["Against 87 measured barriers on flat faces, mostly of metals, r²SCAN+rVV10's median error is 26% (0.08 eV), more often too high than too low, which misses our mark of 20%. Between cases that share an adatom or a substrate and differ by over 0.1 eV, it has the right order in 169 of 186 pairs, with a mean error of 47% of the mean difference. The measurements have errors too, and those of different laboratories sometimes differ severalfold. Only 9 of them aren't on metals (Ge(001), Si(001), TiO2(110), graphene), and there the median error is 31% (0.09 eV), or 26% in PBEsol.", "Against 26 measured adsorption energies of metal atoms, nearly all on metals, r²SCAN+rVV10's median error is 26% (0.53 eV; always guessing the measured median gives 15%), and it binds too strongly in 21. That misses our mark of 10%.", "A harder search from other starts, begun on another potential, was made for 19 random cases of this sort (4 slower ones, on the less symmetric faces above all, had not ended, and may do worse). It changed 1 of 18 barriers by over 0.03 eV (+0.12 eV), and 3 more had a value in only one of the searches. Rearranged structures are only met by chance, and it met one over 0.1 eV below the usual search's lowest in 4 of those cases. In one its lowest site was 0.1 eV (3%) lower.", "Thicker or wider slabs of this sort weren't tried with an adatom."], "meanings": "An adsorption energy is from the clean slab and the free atom, and is negative where the atom binds. A barrier for hopping is the highest saddle on the lowest route that was found from the adatom's lowest site to a copy of it, less that site's energy. A structure counts as rearranged, and not as a site, if an atom of the slab has left its place, or if the adatom lies over 2 Å below where it would touch the slab from above (by covalent radii). The capping O isn't counted in that height, so a site may lie between the caps or under them. At a site no such O has come off the slab. Hydrogen isn't counted in that height, and at a site the hydrogens may have turned, and one may have left its atom, by up to 4.2 Å.", "doubts": ["Some of these results are doubtful; see the notes after them."], "energies_eV": {"adsorption energy": {"r²SCAN+rVV10": -6.565, "rev-vdW-DF2": -6.658, "PBEsol": -7.528, "HSE06+D3(BJ)": -5.969}, "adsorption energy in the rearranged structure": {"r²SCAN+rVV10": -7.078}}, "not_found": ["r²SCAN+rVV10 has no barrier for hopping in the easiest direction, as its search ended with no route whose site and highest saddle it had both matched to converged ones."], "agreement_between_methods": ["The adsorption energy spans 1.559 eV among these 4 methods, or 23% of their mean size.", "They agree on the sign of each energy that more than one of them gives."], "sites_and_saddles_in_r²SCAN+rVV10": {"lowest site": {"nearest_neighbours_A": "1 Si at 2.31, 1 Si at 2.42, 1 Si at 2.44, 1 Si at 2.46, 1 Si at 2.48, 1 Si at 2.49, 1 Si at 2.50", "height_over_the_clean_slab's_outermost_atom_A": -2.33, "most_displaced_atom_of_the_slab_but_any_H_that_keeps_its_bond": "O, by 1.88 Å, with its neighbours 1 Si at 1.68, 1 Si at 1.71 Å", "adatom's_Bader_charge_e": -1.68, "adatom's_Hirshfeld_moment_muB": 0.0, "highest_filled_and_lowest_empty_level_at_the_sampled_k_points_from_the_vacuum_eV": {"r²SCAN+rVV10": [-4.77, -4.04], "HSE06+D3(BJ)": [-5.01, -3.84]}, "atoms_around_the_adatom_A": "Os 0.00 0.00 0.00; Si 0.22 -0.27 -2.28; Si -1.81 1.56 -0.33; Si 0.33 2.33 0.64; Si -0.35 -2.41 0.31; Si 2.46 0.16 0.28; Si 1.63 -1.71 -0.79; Si -2.40 -0.50 0.47; O -1.29 2.87 0.59; H 2.76 0.06 1.74; H -0.28 -2.74 1.76; H 0.85 2.53 2.02; O -2.93 -0.83 2.03; H -2.42 -0.43 2.74; Si 1.42 1.20 -3.65; Si -1.25 -1.49 -3.66; Si 1.50 3.83 -0.82"}, "rearranged structure": {"energy_over_the_lowest_site_eV": -0.513, "place": "beneath the surface", "nearest_neighbours_A": "1 Si at 2.21, 2 Si at 2.35, 1 Si at 2.38, 1 Si at 2.40", "height_over_the_clean_slab's_outermost_atom_A": -3.05, "most_displaced_atom_of_the_slab_but_any_H_that_keeps_its_bond": "O, by 1.85 Å, with its neighbours 1 Si at 1.65, 1 Si at 1.67 Å", "adatom's_Hirshfeld_moment_muB": 0.0, "highest_filled_and_lowest_empty_level_at_the_sampled_k_points_from_the_vacuum_eV": {"r²SCAN+rVV10": [-4.64, -3.71]}, "atoms_around_the_adatom_A": "Os 0.00 0.00 0.00; Si -0.80 0.82 1.89; Si 0.46 2.29 -0.25; Si 1.75 -1.07 1.15; Si -2.38 -0.04 0.19; Si -0.78 -1.47 -1.72; Si 0.51 -2.71 -0.07; Si 2.02 1.18 -1.61; Si 0.64 -0.15 -3.00; O -2.43 0.84 1.75; Si 3.40 -0.08 -0.15; O 1.09 3.09 1.08; H -0.39 1.37 3.21; H 2.03 -1.39 2.57; Si -3.14 -2.11 1.01; Si -3.55 1.25 -1.41; Si -1.32 -3.70 1.04"}}, "clean_surface": {"band_edges_on_a_Γ_centred_2x2_mesh_from_the_vacuum_eV": {"r²SCAN+rVV10": [-4.86, -3.55], "HSE06+D3(BJ)": [-5.15, -3.41]}, "the_same_at_the_k_points_of_the_adatom's_runs,_which_can_miss_the_edges": {"r²SCAN+rVV10": [-4.92, -3.38], "HSE06+D3(BJ)": [-5.21, -3.23]}}, "free_atom": {"moment_muB": {"r²SCAN+rVV10": 4.0, "rev-vdW-DF2": 4.0, "PBEsol": 4.0, "HSE06+D3(BJ)": 4.0}}, "notes_on_the_results": {"doubts": ["The search in r²SCAN+rVV10 stopped at its limit of paths or time, with rival routes untraced, so a barrier may be too high.", "The search met a structure in which the atom has gone beneath the surface, or displaced or reacted with its atoms, and which is 0.51 eV lower in r²SCAN+rVV10. So any barriers are those of a metastable adatom, and the barrier to that structure, which wasn't calculated, may be lower.", "At the lowest site the atom lies within the top layers, with six or more of their atoms around it, so it is no ordinary adatom.", "At the lowest site one O–H bond has gone from 0.96 to 2.61 Å, with that H 3.35 Å from the adatom. So the adsorption energy includes a partial or whole reaction with the surface, and a hop may break and remake such bonds."]}, "run_times": ["r²SCAN+rVV10 relaxation of a clean slab (84 atoms): 84 s on 16 vCPUs (AMD EPYC).", "search for sites and paths on the learned potential PET-MAD-S v1.6.0 (85 atoms): 3,931 s on 8 vCPUs (Intel Xeon).", "r²SCAN+rVV10 single points that steer the search in the DFT code, 53 runs (85 atoms): 91 to 569 s each on 16 vCPUs (AMD EPYC, AMD EPYC 9755, Intel Xeon, Intel Xeon 6975P-C, Intel Xeon Platinum 8259CL).", "search for sites and paths on the learned potential PET-MAD-S v1.6.0, corrected to the DFT points so far, 18 runs (85 atoms): 3,448 to 15,867 s each on 16 vCPUs (AMD EPYC, Intel Xeon).", "r²SCAN+rVV10 points that settle a minimum, and its search for lower states, in the DFT code, 5 runs (85 atoms): 309 to 1,234 s each on 16 vCPUs (AMD EPYC, Intel Xeon).", "r²SCAN+rVV10 points that settle a saddle, and its search for lower states, in the DFT code, 9 runs (85 atoms): 131 to 613 s each on 16 vCPUs (AMD EPYC, Intel Xeon).", "search for sites between the caps, on the learned potential PET-MAD-S v1.6.0 (85 atoms): 359 s on 16 vCPUs (AMD EPYC).", "search for sites between the caps, on the learned potential PET-OMat-S v1.0.0 (85 atoms): 320 s on 16 vCPUs (AMD EPYC).", "r²SCAN+rVV10 single points that steer the search in the DFT code, 48 runs (85 atoms): 11 to 33 s each on one H100.", "r²SCAN+rVV10 points that settle a minimum, and its search for lower states, in the DFT code, 12 runs (85 atoms): 36 to 162 s each on one H100.", "r²SCAN+rVV10 points that settle a saddle, and its search for lower states, in the DFT code, 22 runs (85 atoms): 27 to 174 s each on one H100.", "r²SCAN+rVV10 single point of a clean slab, with the search for lower states, in the DFT code (84 atoms): 50 s on 16 vCPUs (AMD EPYC).", "r²SCAN+rVV10 states of a free atom in the DFT code (1 atoms): 363 s on 8 vCPUs (AMD EPYC).", "r²SCAN+rVV10 single point of a clean slab, for its band edges, in the DFT code (84 atoms): 11 s on one H200.", "rev-vdW-DF2 relaxation of a clean slab, 2 runs (84 atoms): 27 to 84 s each on 16 vCPUs (AMD EPYC).", "rev-vdW-DF2 points that settle a minimum, and its search for lower states, in the DFT code, 2 runs (85 atoms): 48 to 96 s each on one H100.", "PBEsol relaxation of a clean slab, 2 runs (84 atoms): 25 to 59 s each on 16 vCPUs (AMD EPYC, Intel Xeon).", "PBEsol points that settle a minimum, and its search for lower states, in the DFT code, 2 runs (85 atoms): 113 to 143 s each on one H100.", "rev-vdW-DF2 single point of a clean slab, with the search for lower states, in the DFT code (84 atoms): 55 s on 16 vCPUs (AMD EPYC).", "rev-vdW-DF2 states of a free atom in the DFT code (1 atoms): 53 s on 8 vCPUs (AMD EPYC).", "PBEsol single point of a clean slab, with the search for lower states, in the DFT code (84 atoms): 62 s on 16 vCPUs (AMD EPYC).", "PBEsol states of a free atom in the DFT code (1 atoms): 35 s on 8 vCPUs (AMD EPYC).", "HSE06+D3(BJ) single point of a clean slab, with the search for lower states, in the DFT code (84 atoms): 31 s on one H100.", "HSE06+D3(BJ) states of a free atom in the DFT code (1 atoms): 298 s on 8 vCPUs (AMD EPYC 9755).", "HSE06+D3(BJ) single point of a clean slab, for its band edges, in the DFT code (84 atoms): 13 s on one H100.", "HSE06+D3(BJ) single points, with the search for lower states, in the DFT code (85 atoms): 35 s on one H100."]}